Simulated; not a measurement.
{"formula": "Sr2CrSbO6", "space_group": "P2_1/c", "property": "electric field gradients and quadrupole couplings", "method": {"name": "r²SCAN+U (U = 1 eV on Cr)", "program": "dft", "known_error": "In our tests on 74 crystals, none a known magnet or with a U, 83 quadrupole couplings lay typically 10% from the measured ones, but small ones can be far off, and in four salts with nearly degenerate d orbitals Fe's Mössbauer splittings were mostly 1.6 to 3 times too large."}, "notes": ["The gradients are for atoms at rest. Vzz is the tensor's principal value of largest size. A coupling is the size of eQVzz/h, for the isotope's tabulated quadrupole moment Q (Stone, IAEA, INDC(NDS)-0833, 2021). A site's number counts its element's sites in the structure's order.", "Spin–orbit coupling is left out, which can move the gradients at and beside Sb. In our tests it moved some heavy elements' by next to nothing, and Bi's in Bi₂Se₃ by over half.", "The remaining notes are on the crystal's structure and ground state.", "In our tests on oxides, the gap in r²SCAN with a U missed measured ones by 0.5 eV on average, and was about as often too wide as too narrow.", "r²SCAN+U can choose the wrong magnetic order, or give one to a crystal that really has none."], "caution": "The crystal's structure or ground state is in some doubt; see the notes after the results.", "values": {"sites": {"Sr": {"Vzz_1e21_V_per_m2": -3.41, "asymmetry": 0.04, "isotope": "87Sr", "quadrupole_coupling_size_MHz": 25.2, "highest_NQR_line_MHz": 4.2}, "Cr": {"Vzz_1e21_V_per_m2": 0.21, "asymmetry": 0.17, "isotope": "53Cr", "quadrupole_coupling_size_MHz": 0.772, "highest_NQR_line_MHz": 0.388}, "Sb": {"Vzz_1e21_V_per_m2": 0.71, "asymmetry": 0.42, "isotope": "121Sb", "quadrupole_coupling_size_MHz": 9.27, "highest_NQR_line_MHz": 2.69}, "O1": {"Vzz_1e21_V_per_m2": 10.1, "asymmetry": 0.02, "isotope": "17O", "quadrupole_coupling_size_MHz": 6.27, "highest_NQR_line_MHz": 1.88}, "O2": {"Vzz_1e21_V_per_m2": 10.1, "asymmetry": 0.02, "isotope": "17O", "quadrupole_coupling_size_MHz": 6.27, "highest_NQR_line_MHz": 1.88}, "O3": {"Vzz_1e21_V_per_m2": 10.1, "asymmetry": 0.03, "isotope": "17O", "quadrupole_coupling_size_MHz": 6.28, "highest_NQR_line_MHz": 1.88}}}, "structure": {"cell": {"a": 5.603, "b": 5.566, "c": 9.648, "beta": 125.49}, "sites": [["Sr", "4e", 0.2474, 0.0057, 0.7497], ["Cr", "2a", 0, 0, 0], ["Sb", "2d", 0.5, 0, 0.5], ["O", "4e", 0.2167, 0.2401, 0.4737], ["O", "4e", 0.2342, 0.7422, 0.4738], ["O", "4e", 0.3016, 0.0017, 0.2514]], "relaxed_in": "r²SCAN+U (U = 1 eV on Cr)", "starting_structure": "a calculated one from the Open Quantum Materials Database"}, "ground_state": {"method": "r²SCAN+U", "program": "dft", "energy_above_hull_meV_per_atom": 0, "magnetic_order": "antiferromagnetic"}, "notes_on_the_results": {"notes": ["By Löwdin's projections, Sb's p orbital along the axis of Vzz holds 0.59 electrons, and the two across it 0.59 each on average. These counts move charge from anions to cations, so they compare only between sites with like neighbours, and to about 0.03 electron. In our tests an imbalance of under 0.2 electron followed the gradient poorly.", "The gradients are those of the magnetic state, whose order, uneven filling of the orbitals or slight distortion can give a site a gradient or an asymmetry that the structure's symmetry forbids. Where it makes a site's atoms differ, the largest is given. Vzz runs from +0.67 to +0.71 at Sb, from −3.41 to −2.23 at Sr and from +0.18 to +0.21 at Cr. An NQR line leaves out the hyperfine field of that order, which would split it.", "The remaining notes are on the crystal's structure and ground state.", "In its magnetic order, a distortion strains the crystal by up to 0.2% and shifts atoms by up to 0.05 Å, which is averaged out in the structure that is given."]}, "run_times": {"this_property": ["r²SCAN+U single point with electric field gradients (40 atoms, 96 k-points, spin-polarised): 58 s on 16 vCPUs (AMD EPYC).", "r²SCAN+U single point (40 atoms, 96 k-points, spin-polarised): 79 s on 16 vCPUs (AMD EPYC).", "Together these used 37 vCPU-minutes."]}}